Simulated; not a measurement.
{"formula": "CeNiRu2B2", "space_group": "Cmmm", "property": "Mössbauer parameters", "of": {"nucleus": "99Ru"}, "method": {"name": "r²SCAN", "program": "dft", "known_error": "In our tests its isomer shifts missed 11 measured ones by 0.06 mm/s on average, of a range of 1.9."}, "notes": ["The parameters are for atoms at rest. Velocities are for the γ ray of 89.4 keV. The coupling is eQVzz, for the excited level's tabulated quadrupole moment Q of +231 mb (Stone, IAEA, INDC(NDS)-0833, 2021).", "The hyperfine field rests on the calculated magnetic order, leaves out its orbital and dipolar parts, which can be as large, and isn't given as a value. In our tests on two oxides, with parallel spins, it was 0.9 and 2.9 times the measured one.", "The isomer shift is against Ru metal, from the density at the nucleus by a straight line that is fitted to the measured shifts of 11 sites. Four of those are complex ions, which we calculated in salts of our own choice. We haven't compared this nucleus's calculated couplings with measured ones.", "Spin–orbit coupling is left out, which can move the gradients at and beside Ce. In our tests it moved some heavy elements' by next to nothing, and Bi's in Bi₂Se₃ by over half.", "The gradients are those of the magnetic state, whose order, uneven filling of the orbitals or slight distortion can give a site a gradient or an asymmetry that the structure's symmetry forbids.", "Where the asymmetry is near 1, the signs and Vzz's axis say little.", "The remaining notes are on the crystal's structure and ground state.", "r²SCAN leaves the 4f electron of trivalent Ce at the Fermi level, which can make an insulator a metal. A partly filled 4f shell has several states in r²SCAN, and a calculation can end in one that is up to 0.1 eV per atom above the lowest."], "caution": "The crystal's structure or ground state is in some doubt; see the notes after the results.", "structure": {"cell": {"a": 5.568, "b": 8.891, "c": 3.022}, "sites": [["Ce", "2a", 0, 0, 0], ["Ni", "2c", 0.5, 0, 0.5], ["Ru", "4f", 0.25, 0.25, 0.5], ["B", "4i", 0, 0.3393, 0]], "relaxed_in": "r²SCAN", "starting_structure": "a calculated one, made by putting other elements into a structure from the Materials Project or the Crystallography Open Database and relaxing it with the learned potential PET-OMat"}, "values": {"sites": {"Ru": {"isomer_shift_mm_per_s": -0.15, "quadrupole_coupling_mm_per_s": 0.54, "Vzz_1e21_V_per_m2": 6.99, "asymmetry": 0.82, "Vzz_axis": "at 85° to its shortest bond (to B)", "contact_hyperfine_field_T": null}}}, "ground_state": {"method": "r²SCAN", "program": "dft", "energy_above_hull_meV_per_atom": 0, "magnetic_order": "ferromagnetic", "kind_of_order_is_decided_in_this_method": false}, "notes_on_the_results": {"notes": ["At Ru the calculation gives a contact hyperfine field of +0.5 T, counted as positive along the crystal's net spin moment.", "By Löwdin's projections, Ru's d orbitals hold 7.23 electrons, and dxy + dx²−y² − (dxz + dyz)/2 − dz² is −0.34, with z along the axis of Vzz. These counts move charge from anions to cations, so they compare only between sites with like neighbours, and to about 0.03 electron. A positive imbalance makes Vzz more positive, but uneven p orbitals, which aren't counted, often outweigh it.", "The remaining notes are on the crystal's structure and ground state.", "The magnetic order is undecided, since the lowest states are too close to rank with confidence. DFT often gives a metal weak moments that the real one lacks, so this one's may not be real."]}, "run_times": {"this_property": ["r²SCAN single point with electric field gradients, 2 runs (6 atoms, spin-polarised): 93 s (2,496 k-points) and 3.8 min (5,130 k-points) on 16 vCPUs (Intel Xeon).", "r²SCAN single point (6 atoms, 1,152 k-points, spin-polarised): 3.1 min on 4 vCPUs (Intel Xeon).", "Together these used 97 vCPU-minutes."]}}